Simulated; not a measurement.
{"formula": "VW3B4", "space_group": "Pmm2", "property": "relaxed structure and formation energy", "method": {"name": "r²SCAN", "program": "our DFT code", "known_error": "On alloys and other crystals with few anions or none in our tests, it missed measured formation enthalpies by 0.05 eV per atom and volumes by 1.5% on average. Its competing phases and elements may have used one too. Put on one zero, their energies agreed within 0.13 meV per atom in nine of ten, but about one magnetic run in fifty ended in another state."}, "notes": ["A learned potential took the relaxation's first steps, and DFT finished it. No distortion of lower symmetry was looked for, except any that an order of spins or orbitals brings, so the crystal may be unstable against one.", "The values with spin–orbit coupling rest on a further run, with no atom moved. All the others leave it out. In our tests on six compounds, our DFT code and VASP differed by 0.01 eV per atom on average in the coupling's effect on the formation energy.", "The hull is built from a list of measured and predicted phases of these elements, in the same method. Most of those were relaxed by a learned potential and then loosely by DFT, which in a few left the potential's cell as it was.", "In our tests the cohesive energies of 22 transition metals missed by 0.4 eV per atom on average, and a compound carries its elements' errors in proportion.", "The states at the Fermi level are averaged over about 0.1 eV.", "A label such as W1 counts that element's sites, in the structure's order.", "The formation energy is relative to bcc V, bcc W and α-rhombohedral B.", "Our list of phases has no other structure of this formula, so none was compared."], "structure": {"cell": {"a": 3.058, "b": 3.136, "c": 8.354}, "sites": [["V", "1a", 0, 0, 0], ["W", "1b", 0, 0.5, 0.4978], ["W", "1c", 0.5, 0, 0.2847], ["W", "1d", 0.5, 0.5, 0.7938], ["B", "1a", 0, 0, 0.7106], ["B", "1b", 0, 0.5, 0.1954], ["B", "1c", 0.5, 0, 0.5847], ["B", "1d", 0.5, 0.5, 0.0753]], "relaxed_in": "r²SCAN", "before_relaxation": {"source": "a guess, made by putting other elements into another crystal's structure, and relaxing or resizing it with learned potentials", "space_group": "Pmm2", "cell": {"a": 3.064, "b": 3.14, "c": 8.335}, "sites": [["V", "1a", 0, 0, 0], ["W", "1b", 0, 0.5, 0.497], ["W", "1c", 0.5, 0, 0.2835], ["W", "1d", 0.5, 0.5, 0.7944], ["B", "1a", 0, 0, 0.7104], ["B", "1b", 0, 0.5, 0.1954], ["B", "1c", 0.5, 0, 0.5845], ["B", "1d", 0.5, 0.5, 0.0747]]}}, "values": {"formation_energy_eV_per_atom": -0.532, "energy_above_hull_meV_per_atom": 7, "cohesive_energy_eV_per_atom": 7.2, "band_gap_eV": 0.0, "states_at_fermi_level_per_eV_per_atom": 0.41, "unenhanced_sommerfeld_coefficient_mJ_per_K2_per_mol_of_atoms": 0.97, "density_g_per_cm3": 13.38, "volume_Å3_per_atom": 10.01, "magnetic_order": "none", "formation_energy_with_spin_orbit_eV_per_atom": -0.515, "band_gap_with_spin_orbit_eV": 0.0, "states_at_fermi_level_with_spin_orbit_per_eV_per_atom": 0.4, "dimensions_of_bonding": 3, "is_polar": true, "nearest_neighbours_Å": {"B–B": 1.83, "V–B": 2.26, "W–B": 2.3}, "neighbours": {"V": "7 B (2 at 2.26, 4 at 2.28 and 1 at 2.42 Å), 6 W (4 at 2.79 and 2 at 2.83 Å) and 4 V (2 at 3.06 and 2 at 3.14 Å)", "W1": "7 B (4 at 2.31, 2 at 2.37 and 1 at 2.53 Å) and 10 W at 2.82 to 3.14 Å", "W2": "7 B (4 at 2.31, 2 at 2.35 and 1 at 2.51 Å), 8 W (4 at 2.82, 2 at 3.06 and 2 at 3.14 Å) and 2 V at 2.83 Å", "W3": "7 B (4 at 2.30 and 3 at 2.35 Å), 4 V at 2.79 Å and 6 W (2 at 2.91, 2 at 3.06 and 2 at 3.14 Å)", "B1": "2 B at 1.86 Å (111° apart), 6 W (4 at 2.30 and 2 at 2.37 Å) and 1 V at 2.42 Å", "B2": "2 B at 1.83 Å (113° apart), 2 V at 2.26 Å and 5 W (4 at 2.31 and 1 at 2.53 Å)", "B3": "2 B at 1.86 Å (111° apart) and 7 W (4 at 2.31, 2 at 2.35 and 1 at 2.51 Å)", "B4": "2 B at 1.83 Å (113° apart), 4 V at 2.28 Å and 3 W at 2.35 Å"}, "lowest_mixture_of_other_formulas": [{"formula": "WB", "space_group": "I4_1/amd", "share_of_atoms": 0.5, "formation_energy_eV_per_atom": -0.379, "structure_is_from": "the Materials Project"}, {"formula": "VWB2", "space_group": "Amm2", "share_of_atoms": 0.5, "formation_energy_eV_per_atom": -0.699, "structure_is_by_analogy": true}], "energy_above_that_mixture_meV_per_atom": 7}, "notes_on_the_results": {"notes": ["The relaxed crystal is itself among the listed phases, one built by analogy with a form of W₃MnB₄.", "No lower state came from starting with parallel or opposed spins."]}, "run_times": {"relaxation_and_ground_state": ["The learned potential PET-OMat, first guess at the structure, which DFT may not use (8 atoms): 10 s on 4 vCPUs (AMD EPYC).", "Our DFT code, r²SCAN single point, 11 runs: from 8 s (8 atoms, 384 k-points, light settings) to 30 s (16 atoms, 192 k-points, spin-polarised, light settings) on 4 vCPUs (AMD EPYC), summing to 2.7 min.", "Our DFT code, r²SCAN single point, 4 runs (16 atoms, spin-polarised, light settings): from 12 s (240 k-points) to 17 s (252 k-points) on 16 vCPUs (AMD EPYC), summing to 55 s.", "Our DFT code, r²SCAN relaxation, 2 runs (8 atoms): 12 s (432 k-points, 5 steps) and 15 s (1,056 k-points, 4 steps) on 16 vCPUs.", "Our DFT code, r²SCAN single point with band energies (8 atoms, 616 k-points, bands at 455 k-points): 9 s on 16 vCPUs (AMD EPYC).", "Our DFT code, r²SCAN single point with density of states (8 atoms, 324 k-points, 2,592-point k-mesh for the density of states): 9 s on 16 vCPUs (AMD EPYC).", "Our DFT code, r²SCAN+SOC single point with density of states (8 atoms, 324 k-points, 2,592-point k-mesh for the density of states): 26 s on 16 vCPUs (AMD EPYC).", "Together these used 45 vCPU-minutes."]}}